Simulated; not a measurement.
{"formula": "Bi2MnPtO8", "space_group": "Cmmm", "property": "magnetic ground state among collinear orders", "method": {"name": "r²SCAN", "program": "dft", "known_error": "On oxides and halides that come out as metals without a U in our tests, it told rightly whether a magnet has a net moment or is an antiferromagnet in 25 of 44, and gave moments to 32 of 38 that have no magnetic order. Its competing phases and elements may have used any of our builds. Put on one zero, their energies agreed within 0.13 meV per atom in nine of ten, but about one magnetic run in fifty ended in another state."}, "notes": ["The moments are spins alone, and a site's is that within a sphere whose radius is about 0.4 of its atom's shortest bond.", "A label such as O1 counts that element's sites, in the structure's order.", "The values with spin–orbit coupling rest on a further run, with no atom moved and the spins started along c. All the others leave it out.", "Plain r²SCAN's moments in the antiferromagnetic metals that we tested were about right where the measured ones are large, but 1 to 2 μB too high where those are about 2 μB or less. Plain r²SCAN also gives moments, small or large, to many metals that have no magnetic order.", "Without a U, r²SCAN can turn an insulating oxide or halide with moments into a metal."], "caution": "Some of these results are doubtful; see the notes after them.", "values": {"magnetic_order": "antiferromagnetic", "kind_of_order_is_decided_in_this_method": true, "net_moment_μB_per_formula_unit": 0.0, "site_moments_μB": {"Mn": [2.94, -2.94], "Pt": [0.04, -0.04], "O1": [0.07, -0.07], "O2": [0.04, -0.04]}, "with_spin_orbit": {"sizes_of_spin_moments_μB": {"Mn": 2.96}}, "without_it_on_the_same_k_points": {"sizes_of_spin_moments_μB": {"Mn": 2.95}}, "list_of_orders": [{"order": "the ground state's order (spins opposed in all of the Mn–Mn pairs at 4.77 Å and none at 6.58 Å)", "energy_meV_per_magnetic_atom": -60}, {"order": "spins opposed in all of the Mn–Mn pairs at 4.77 Å and all at 6.58 Å", "energy_meV_per_magnetic_atom": -60}, {"order": "spins opposed in half of the Mn–Mn pairs at 4.77 Å and none at 6.58 Å", "energy_meV_per_magnetic_atom": -23}, {"order": "spins opposed in half of the Mn–Mn pairs at 4.77 Å and all at 6.58 Å", "energy_meV_per_magnetic_atom": -21}, {"order": "parallel spins", "energy_meV_per_magnetic_atom": 0}]}, "structure": {"cell": {"a": 6.698, "b": 6.755, "c": 6.61}, "sites": [["Bi", "4k", 0, 0, 0.2471], ["Mn", "2b", 0.5, 0, 0], ["Pt", "2c", 0.5, 0, 0.5], ["O", "4g", 0.2157, 0, 0], ["O", "4h", 0.2053, 0, 0.5], ["O", "8n", 0, 0.3248, 0.2444]], "relaxed_in": "r²SCAN", "starting_structure": "a calculated one from the Alexandria database"}, "ground_state": {"method": "r²SCAN", "program": "dft", "energy_above_hull_meV_per_atom": 176}, "notes_on_the_results": {"notes": ["By their coarse meshes of k-points, the list's energies can be several meV off.", "Spins are opposed in all of the Mn–Mn pairs at 4.76 Å and in none at 6.61 Å. The spins form alternating (010) layers, 3.4 Å apart.", "This is the lowest state found from ten collinear starts. The list's distances and energies, per Mn, are from rougher runs with fewer k-points, on the structure relaxed from parallel spins. With the two compared states relaxed and with the full k-points, this state lies 62 meV per Mn below parallel spins. The list leaves out further states, from +17.7 up."]}}